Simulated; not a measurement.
{"material": "amorphous Al₆₄Zn₃₆ oxide", "family": "silicate glasses and oxynitrides", "design": {"base": "Al", "second": "Zn", "second_percent": 36, "third": null, "third_percent": 0, "fourth": null, "fourth_percent": 0, "nitrogen": 0}, "nominal_atomic_percent": {"Al": 27.59, "O": 56.9, "Zn": 15.52}, "method": "One cell of this glass, which learned potentials quenched from the melt and DFT then relaxed. One cell's values scatter about the glass's. Springs kept the hot anions from pairing. So fast a quench leaves more disorder than a real glass has, and the composition may really crystallise or unmix. VASP then calculated the cells in r²SCAN+rVV10 at one k-point, without spin. A cell counts as relaxed if no force is over 0.15 eV/Å. A learned potential proposes how the ions follow a strain or a field, and directions in which it slides are pinned. That can leave one cell's modulus a fifth too high. The moduli are Voigt's averages, an upper bound. Neighbours are counted within 1.32 times the cation's usual distance to its three nearest anions, and their means are over the cations. The mean bond length averages each kind of bond's median. The formation energy is from the elements' crystals and molecules, whose runs had their own cutoff and k-meshes, with no correction. The electrons' responses are plain r²SCAN's. The spectrum is of independent electrons on a finer mesh, with the empty bands raised by HSE06's shift. Tauc's line is fitted where α is 30,000 to 200,000 per cm, and no gap is given where it ends well below the cells' lowest transitions. The index is at 633 nm, from ε∞ in a finite field, with that spectrum's dispersion.", "check_against_measurements": {"summary": "Against measurements on dense films and bulk glasses of oxides and oxynitrides, this method's mean error, and its root-mean-square error in a change, were: density 1% low and 5% (45 cases); Young's modulus 18% low and 21% (29 cases); index 1% high and 3% (34 cases); dielectric constant κ 3% low and 37% (76 cases); Tauc gap 13% low and 23% (31 cases, and 1 with no value). Over amorphous materials of all sorts, they were 1% high and 2% for 50 bond lengths, and 1% high and 13% for 53 coordination numbers. No formation energy or thermal conductivity was compared.", "properties": {"density": {"bar": "met", "least_change_taken_as_resolved": "12%"}, "Young's modulus": {"bar": "missed, with an error in a change of 21% (23% among films), against a bar of 11% and 64% for predicting no change", "least_change_taken_as_resolved": "26%"}, "refractive index": {"bar": "missed, with an error in a change of 4.1% among films, against a bar of 3.5% and 19% for predicting no change", "least_change_taken_as_resolved": "7%"}, "dielectric constant κ": {"bar": "missed, with an error in a change of 37% (45% among films), against a bar of 15% and 90% for predicting no change", "least_change_taken_as_resolved": "45%"}, "Tauc gap": {"bar": "missed, with an error in a change of 23%, against a bar of 9% and 39% for predicting no change", "least_change_taken_as_resolved": "26%"}, "mean bond length": {"bar": "missed, with an error in a change of 2.7% among films, against a bar of 2% and 22% for predicting no change", "least_change_taken_as_resolved": "4%"}, "mean coordination number": {"bar": "missed, with an error in a change of 13% (15% among films), against a bar of 10% and 69% for predicting no change", "least_change_taken_as_resolved": "17%"}}}, "atoms_in_the_cell": {"Al": 28, "O": 58, "Zn": 16}, "density_g_per_cm3": 3.779, "youngs_modulus_gpa": 105.598, "mean_coordination": 4.205, "mean_bond_length_angstrom": 1.853, "formation_energy_ev_per_atom": -2.689, "bulk_modulus_gpa": 96.902, "shear_modulus_gpa": 40.049, "failures": [], "structure_from_the_learned_potential": {"cubic_cell_side_angstrom": 10.62, "positions_angstrom": {"Al": [[0.05, 2.188, 1.49], [0.483, 0.73, 5.205], [8.262, 10.48, 5.829], [7.866, 8.246, 4.257], [5.078, 0.181, 9.819], [4.251, 8.538, 7.924], [5.617, 7.415, 2.455], [3.311, 0.16, 3.475], [6.163, 7.972, 10.271], [8.248, 5.555, 2.866], [2.887, 3.684, 7.927], [8.919, 3.433, 9.495], [8.61, 6.37, 8.954], [5.212, 9.571, 5.134], [8.597, 9.423, 8.791], [5.642, 3.809, 5.96], [0.038, 3.761, 6.731], [3.745, 0.755, 7.246], [3.831, 6.137, 9.313], [8.069, 1.247, 0.331], [6.896, 1.5, 7.896], [8.248, 5.63, 5.884], [3.085, 7.575, 3.936], [10.514, 9.781, 10.578], [2.794, 5.104, 5.706], [1.403, 2.87, 4.115], [2.237, 0.752, 0.603], [9.332, 0.053, 3.025]], "O": [[7.769, 3.933, 3.25], [7.927, 0.012, 7.584], [1.339, 7.453, 3.733], [1.209, 7.64, 6.703], [6.069, 8.105, 4.061], [4.223, 6.781, 7.77], [9.397, 2.621, 0.373], [10.517, 0.379, 1.645], [3.088, 9.831, 7.792], [3.33, 4.447, 9.418], [9.208, 0.985, 4.756], [2.059, 1.241, 4.144], [2.013, 4.478, 4.253], [6.52, 5.302, 5.998], [2.605, 1.987, 7.827], [0.203, 9.925, 4.105], [1.812, 5.54, 1.283], [1.594, 4.669, 7.052], [10.247, 5.991, 9.477], [6.342, 0.663, 0.312], [9.785, 5.775, 2.16], [6.758, 10.497, 4.91], [2.546, 10.255, 1.948], [9.337, 4.272, 5.717], [10.197, 3.092, 8.296], [4.963, 3.741, 1.16], [4.022, 4.118, 6.641], [8.067, 1.06, 2.156], [5.114, 3.328, 4.364], [0.549, 8.37, 0.872], [3.803, 1.029, 10.581], [4.339, 0.562, 5.618], [5.25, 0.954, 8.245], [8.731, 6.462, 7.271], [3.87, 7.252, 2.373], [10.269, 8.896, 8.921], [6.676, 2.507, 6.509], [7.714, 7.915, 9.389], [2.525, 7.259, 9.63], [7.884, 4.898, 9.716], [10.609, 2.896, 3.078], [4.941, 0.697, 2.904], [1.113, 0.3, 9.94], [3.616, 9.215, 4.291], [0.636, 2.502, 5.669], [0.352, 0.173, 6.847], [8.799, 8.834, 5.636], [8.814, 10.385, 10.275], [3.7, 6.439, 5.091], [6.141, 8.577, 1.272], [5.296, 6.433, 10.267], [8.398, 9.183, 2.902], [5.408, 8.686, 6.607], [1.757, 2.419, 1.056], [6.631, 5.974, 2.137], [7.65, 2.196, 9.308], [5.122, 9.086, 9.406], [8.355, 6.545, 4.348]], "Zn": [[5.007, 1.831, 1.331], [6.285, 4.867, 0.221], [0.096, 8.247, 5.298], [0.91, 5.622, 3.037], [0.926, 6.805, 8.371], [8.966, 2.907, 4.26], [6.691, 10.234, 2.177], [5.876, 4.127, 2.871], [0.052, 6.428, 0.624], [1.044, 9.125, 2.568], [5.763, 1.547, 4.582], [2.544, 7.359, 0.919], [0.737, 1.39, 8.339], [1.201, 9.308, 7.72], [5.35, 6.789, 6.129], [2.868, 4.029, 0.718]]}}, "structure_relaxed_by_dft": {"cubic_cell_side_angstrom": 10.625, "positions_angstrom": {"Al": [[0.048, 2.187, 1.498], [0.481, 0.732, 5.212], [8.268, 10.489, 5.833], [7.876, 8.248, 4.252], [5.082, 0.18, 9.822], [4.269, 8.548, 7.921], [5.614, 7.419, 2.456], [3.312, 0.163, 3.481], [6.165, 7.975, 10.278], [8.249, 5.549, 2.869], [2.892, 3.687, 7.929], [8.931, 3.433, 9.504], [8.606, 6.372, 8.967], [5.22, 9.58, 5.132], [8.605, 9.423, 8.792], [5.642, 3.813, 5.961], [0.038, 3.766, 6.738], [3.753, 0.758, 7.243], [3.827, 6.146, 9.317], [8.075, 1.248, 0.329], [6.902, 1.503, 7.9], [8.251, 5.641, 5.887], [3.083, 7.584, 3.939], [10.52, 9.781, 10.582], [2.796, 5.12, 5.715], [1.404, 2.871, 4.128], [2.241, 0.747, 0.604], [9.336, 0.058, 3.025]], "O": [[7.759, 3.93, 3.261], [7.935, 0.016, 7.589], [1.338, 7.461, 3.737], [1.208, 7.621, 6.701], [6.079, 8.116, 4.055], [4.222, 6.792, 7.773], [9.406, 2.616, 0.373], [10.517, 0.377, 1.64], [3.098, 9.833, 7.782], [3.335, 4.455, 9.42], [9.212, 0.987, 4.761], [2.057, 1.238, 4.154], [2.008, 4.483, 4.27], [6.523, 5.306, 5.982], [2.615, 1.988, 7.825], [0.199, 9.94, 4.108], [1.811, 5.543, 1.287], [1.597, 4.667, 7.056], [10.244, 5.973, 9.476], [6.349, 0.665, 0.307], [9.787, 5.759, 2.158], [6.765, 10.508, 4.913], [2.547, 10.261, 1.954], [9.348, 4.289, 5.723], [10.207, 3.087, 8.301], [4.967, 3.745, 1.162], [4.026, 4.132, 6.645], [8.074, 1.066, 2.157], [5.11, 3.323, 4.369], [0.552, 8.37, 0.872], [3.804, 1.023, 10.582], [4.345, 0.562, 5.614], [5.259, 0.945, 8.244], [8.703, 6.477, 7.283], [3.868, 7.262, 2.377], [10.278, 8.893, 8.926], [6.68, 2.516, 6.514], [7.721, 7.919, 9.409], [2.519, 7.266, 9.642], [7.884, 4.897, 9.729], [10.616, 2.887, 3.089], [4.944, 0.691, 2.901], [1.117, 0.292, 9.944], [3.624, 9.22, 4.292], [0.625, 2.501, 5.677], [0.355, 0.165, 6.852], [8.798, 8.84, 5.635], [8.826, 10.395, 10.27], [3.707, 6.448, 5.089], [6.144, 8.578, 1.273], [5.295, 6.439, 10.27], [8.414, 9.183, 2.898], [5.424, 8.696, 6.607], [1.756, 2.412, 1.057], [6.634, 5.98, 2.143], [7.66, 2.197, 9.314], [5.127, 9.091, 9.409], [8.362, 6.546, 4.347]], "Zn": [[5.013, 1.835, 1.327], [6.281, 4.864, 0.216], [0.097, 8.259, 5.301], [0.906, 5.619, 3.043], [0.92, 6.817, 8.389], [8.958, 2.905, 4.271], [6.697, 10.238, 2.171], [5.857, 4.149, 2.88], [0.05, 6.419, 0.621], [1.029, 9.135, 2.571], [5.778, 1.548, 4.572], [2.542, 7.375, 0.927], [0.744, 1.384, 8.344], [1.212, 9.302, 7.72], [5.362, 6.798, 6.133], [2.858, 4.029, 0.71]]}}, "run_times": ["melt and quench on the learned potential PET-MAD-S 1.6 (with VASP's single points, to correct its pressure), 4 runs (102 atoms): 1,762 to 5,960 s each on 16 vCPUs (AMD EPYC, Intel Xeon).", "r²SCAN+rVV10 relaxation in VASP, 6 runs (100 to 102 atoms): 433 to 1,512 s each on 16 vCPUs (AMD EPYC, Intel Xeon).", "r²SCAN response to a field in VASP, 4 runs (100 to 102 atoms): 784 to 1,799 s each on 16 vCPUs (AMD EPYC, Intel Xeon).", "r²SCAN+rVV10 force constants in VASP, 4 runs (100 to 102 atoms): 1,095 to 1,668 s each on 16 vCPUs (AMD EPYC, Intel Xeon).", "r²SCAN+rVV10 elastic constants in VASP, 6 runs (100 to 102 atoms): 1,313 to 2,678 s each on 16 vCPUs (AMD EPYC, Intel Xeon).", "HSE06 levels in VASP, 4 runs (100 to 102 atoms): 151 to 302 s each on 16 vCPUs (AMD EPYC, Intel Xeon).", "r²SCAN optical spectrum in VASP, 4 runs (100 to 102 atoms): 692 to 1,859 s each on 16 vCPUs (AMD EPYC, Intel Xeon).", "melt and quench on the learned potential PET-MAD-S 1.6 (with VASP's single points, to correct its pressure), 2 runs (100 atoms): 5,817 to 6,513 s each on 4 vCPUs (AMD EPYC)."]}